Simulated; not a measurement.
{"formula": "K2Pd(CN)4", "space_group": "P2_1/c", "property": "large polarons", "method": {"name": "r²SCAN, by Fröhlich's model and Feynman's solution of it, from the band masses, the Born charges and the vibrations at Γ", "program": "dft", "known_error": "In our tests on six simple semiconductors and halides, the electrons' coupling lay within 20% of the value that follows from measurements in five (listed by Devreese, arXiv:cond-mat/0004497) and was half of it in CuCl (whose measured phonon we took from memory), and holes, edges of d or f bands and compounds of Pb, Bi or Po weren't tested."}, "notes": ["Masses are in electron masses, at the polar phonons' energy from each band edge, and α is the Fröhlich coupling. The model leaves out short-range forces, which can trap a carrier whatever its α.", "Here k is in the reciprocal vectors of the cell that is given.", "The remaining notes are on the crystal's structure and ground state.", "The gap in r²SCAN is typically 20 to 30% too narrow, by our tests."], "caution": "Some of these results are doubtful; see the notes after them.", "values": {"electron_frohlich_coupling": null, "electron_polaron_binding_meV": null, "electron_polaron_mass_m_e": null, "hole_frohlich_coupling": null, "hole_polaron_binding_meV": null, "hole_polaron_mass_m_e": null, "mean_longitudinal_polar_phonon_meV": null}, "structure": {"cell": {"a": 4.304, "b": 7.831, "c": 13.279, "beta": 93.23}, "sites": [["K", "4e", 0.2791, 0.0468, 0.6551], ["Pd", "2a", 0, 0, 0], ["C", "4e", 0.157, 0.221, 0.9504], ["C", "4e", 0.1601, 0.6228, 0.3832], ["N", "4e", 0.2452, 0.1464, 0.425], ["N", "4e", 0.2472, 0.7004, 0.3155]], "relaxed_in": "r²SCAN", "starting_structure": "a calculated one from the Materials Project"}, "ground_state": {"method": "r²SCAN", "program": "dft", "energy_above_hull_meV_per_atom": 94, "magnetic_order": "none"}, "notes_on_the_results": {"notes": ["A polar vibration is so soft that the coupling depends on small errors in the forces. The lowest polar one lies at 22 cm⁻¹, and its kinetic energy is 47% Pd, 22% K, 17% C and 14% N. Adding (2.5 meV)² to the square of each vibration's energy changes the coupling by more than our limit of 8%.", "ε∞ is 2.39 and ε₀ is 4.51, and 1/ε∞ − 1/ε₀, as a mean over directions, is 0.196. The longitudinal polar modes that screen most lie between 4 and 26 meV. One mean stands for them only roughly. Of all this, only ε∞ counts as a value.", "Electrons, at the zone-boundary point k = (0.5, 0, 0): the conductivity mass is 2.2, and α uses ⟨√m⟩² = 3.2, over 2 bands. Summed over the polar modes, α is 10.77, and with a mean phonon of 18 meV the length √(ħ/2mω) is 8.3 Å. The polaron is bound by 267 meV, and its mass is 2700. With the band's anisotropy, the coupling is taken to add to the polaron's mass as α = 16.50 would in a round band. The bands' mixing, which is left out, would make the polaron heavier. By direction and band, the masses run from about 0.87 to 67 or more, so one mass stands for them only roughly. The polaron's binding and mass are unsure, since so strongly coupled a carrier may well trap itself and hop, which a large polaron's model doesn't describe. None of these numbers for the electrons counts as a value, since they rest on that soft vibration.", "Holes, at the zone-boundary point k = (0.5, 0, 0): their bands are flat in some direction, so they have no mass, and the model doesn't apply.", "The lowest vibration at Γ, at 22 cm⁻¹, is too near zero to tell whether the crystal would distort."]}, "run_times": {"this_property": ["r²SCAN DFPT Γ-point phonons, permittivity and Born charges with their ground state (22 atoms, 30 k-points, further k-points of its own for the field's response): 71 s on 16 vCPUs (Intel Xeon).", "r²SCAN single point with band energies (22 atoms, 30 k-points, bands at 105 k-points): 9 s on 16 vCPUs (AMD EPYC).", "Together these used 21 vCPU-minutes."]}}